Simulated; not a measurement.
{"step": "CH3CH2CH2CH* → CH3CH2CH2C* + H*", "face": "ScSi(010)", "about": "Part of a network of reactions for the thermal atomic layer deposition of ScSi on itself. The slab was cut from the crystal at rev-vdW-DF2's lattice (a = 3.975, b = 9.870, c = 3.658 Å), and is 7.6 Å thick, with its lowest 50% of atoms held and Sc and Si outermost. In rev-vdW-DF2 it had the lowest surface energy of 26 endings of 9 low-index faces that aren't polar, each in its smallest cell, at chemical potentials midway between those of the film's equilibria with its two neighbouring solids. In rev-vdW-DF2's tests of this slab with Cl, CO and an adatom, a finer k-mesh than the energies' moved an energy of adsorption by up to 0.01 eV (0.6%), a wider cell (where the site was the same) by 0.007 eV (0.3%), and more held layers by 0.02 eV (1.1%), where the percentages are of those energies' mean size. Its low work function can bring the program's warning of density in the vacuum, but 7.5 Å more vacuum moved the energies of HN(CH₃)₂, CH₃ and Br by at most 0.001 eV (0.1% of their binding).", "method": "Plane-wave PAW DFT in our DFT code. rev-vdW-DF2 made the structures and vibrations, from starts that learned potentials proposed, and r²SCAN+rVV10, optB88-vdW and RPBE are single points on those structures. optB88-vdW is close kin to rev-vdW-DF2, so their agreement shows little, and RPBE has no dispersion, so it binds large fragments too weakly. A star marks what is adsorbed. Each fragment is alone in its cell on a clean face, where a film that grows is crowded and rough. Energies are electronic, with no zero-point energy unless they say so. The slab is Sc32Si32, with its lowest 32 atoms held, in a cell of 1.16 nm² by 27.5 Å, with a dipole correction. Its k-mesh is 2×2 shifted for structures and 3×3 for energies, which are extrapolated from a Gaussian smearing of 0.2 eV. Each energy had a search for lower electronic states. rev-vdW-DF2's also tested for a magnet, and the other methods have spin only where it found one. Wavenumbers are with the slab held still, so by the reduced mass the stretch of a bond to one of its atoms is too low, by up to about half where that atom is much the lighter. Reactants and products are each at their lowest found, and apart, from runs that aren't among those timed here. Atoms count as bonded within 1.22 times the sum of their covalent radii plus 0.1 Å, and hollows of different stacking aren't told apart.", "search": "The learned potential PET-MAD began 18 scans and 40 guesses with the bonds half made, and refined the lowest, which it also tried at 24 other places. Another learned potential climbed from 32 copies of the lowest tops. DFT tried 3 of the lowest paths, and a lower one may exist. Moves between sites and conformers are taken to be faster than the step. One calculator jumped between all these structures, which is the likely cause of any warning on its trajectory's energy.", "known_errors": ["Against 15 barriers of small molecules on Ru, Rh, Ir and NiAl, derived from measurements (three are those of functionals that match molecular beams, one of them RPBE), the mean absolute error was 0.41 eV (46% of the mean size) in rev-vdW-DF2, 0.50 (55%) in r²SCAN+rVV10, 0.35 (39%) in optB88-vdW and 0.16 (18%) in RPBE. On average rev-vdW-DF2 put the 7 from the gas 0.56 eV (77%) too low, the 5 splittings on the surface 0.29 eV (31%) too low and the 3 recombinations 0.28 eV (22%) too high. In rev-vdW-DF2, 29 differences between them of over 0.2 eV (0.87 on average) were 58% off, and 86% had the right sign. So rev-vdW-DF2 missed our pass mark (0.2 eV and 25%, with differences under 50% off and 85% right in sign). RPBE met it. Trends between faces are barely tested. No measured case had a halogen, a precursor or a large ligand, or was on Mo or a silicide.", "A random 162 steps were searched again on PET-MAD alone, about three times as hard and from another seed. In rev-vdW-DF2 its top was over 0.1 eV lower (about 14% of a typical barrier) in 24, and that much higher in 11. Only 10 of the lower ones were converged saddles that lead to the products, and those were at most 0.5 eV lower.", "As a test of the program alone, VASP made r²SCAN+rVV10 single points on the same structures for 1099 steps of smaller fragments without spin. Its barriers differed from our DFT code's by a mean 0.004 eV (0.6% of their mean size), and by at most 0.03."], "outcome": "The top is a saddle that was converged on DFT's forces, with a negative curvature along its mode. DFT relaxations from its two sides gave the structures before and after it. Those could stop at 0.05 eV/Å, so either may be a shelf and no true minimum.", "top_above_the_reactants_eV": {"rev-vdW-DF2": 0.85, "r²SCAN+rVV10": 0.93, "optB88-vdW": 0.86, "RPBE": 0.98, "range": "0.13 eV, 14% of their mean size (0.08 eV without RPBE)"}, "reaction_energy_eV": {"rev-vdW-DF2": -0.19, "r²SCAN+rVV10": -0.17, "optB88-vdW": -0.23, "RPBE": -0.17, "range": "0.06 eV, 32% of their mean size (0.06 eV without RPBE)", "signs": "agree"}, "rates": {"about": "By transition-state theory, at kT/h over the highest in free energy of the top and the two sides, with no tunnelling, diffusion or count of equivalent paths. Where two fragments meet, a constant is per site, and is to be multiplied by both coverages. The adsorbate's atoms vibrate harmonically on a rigid slab, with imaginary modes and those under 50 cm⁻¹ raised to that, which understates the entropy of what is loosely bound.", "°C": [200, 300, 400], "forward": {"rev-vdW-DF2_zero_point_change_to_the_top_eV": -0.13, "rev-vdW-DF2_prefactor_over_the_top_at_300_°C_per_s": "6.2e+12", "log10_rate_constant_per_s": {"rev-vdW-DF2": [5.2, 6.5, 7.5], "r²SCAN+rVV10": [4.2, 5.8, 6.8], "optB88-vdW": [5.1, 6.4, 7.4], "RPBE": [3.8, 5.4, 6.5], "range": [1.4, 1.1, 1.0], "range_without_RPBE": [1.0, 0.7, 0.7]}}, "backward": {"rev-vdW-DF2_zero_point_change_to_the_top_eV": -0.03, "rev-vdW-DF2_prefactor_over_the_top_at_300_°C_per_s": "6.9e+12", "log10_rate_constant_per_s": {"rev-vdW-DF2": [2.1, 4.0, 5.4], "r²SCAN+rVV10": [1.4, 3.4, 4.9], "optB88-vdW": [1.6, 3.6, 5.0], "RPBE": [0.9, 3.1, 4.6], "range": [1.2, 0.9, 0.8], "range_without_RPBE": [0.7, 0.6, 0.5]}}}, "in_rev-vdW-DF2": {"apart": {"CH3CH2CH2CH*": "C to 2 Sc and 1 Si; C to 1 Sc; H to 1 Sc", "CH3CH2CH2C*": "C to 2 Sc and 2 Si; C to 1 Sc; H to 1 Sc", "H*": "H to 2 Sc"}, "along_the_path": {"before": {"eV_against_the_top_on_the_structures_mesh": -0.76, "parting_C1–H2_Å": 1.13, "bonded": "C to 2 Sc and 1 Si; H to 1 Sc (×2); C to 1 Sc"}, "top": {"eV_against_the_top_on_the_structures_mesh": 0.0, "parting_C1–H2_Å": 1.61, "bonded": "C to 3 Sc and 1 Si; H to 2 Sc; C to 1 Sc; H to 1 Sc"}, "after": {"eV_against_the_top_on_the_structures_mesh": -0.88, "parting_C1–H2_Å": 2.94, "bonded": "C to 2 Sc and 1 Si; H to 2 Sc; C to 1 Sc; H to 1 Sc"}}, "at_the_top": {"bonds_to_the_slab_Å": {"C1–Si(s)": [1.83], "C1–Sc(s)": [2.46, 2.63, 2.72], "H2–Sc(s)": [2.04, 2.19], "C3–Sc(s)": [2.8], "H4–Sc(s)": [2.21]}, "own_bonds_Å": {"C1–C3": 1.51, "C3–C6": 1.54, "C6–C9": 1.53}, "bader_charge_e": -1.91, "bader_charges_e": {"C1": -1.39, "C3": 0.05, "C6": 0.06, "C9": -0.03}, "work_function_eV": {"clean": 2.93, "with_it": 2.81}, "d_band_centre_of_the_bonded_atoms_when_clean_eV": 1.38, "largest_move_of_a_slab_atom_Å": 0.44, "wavenumbers_cm-1": "1020i 75 83 126 142 203 274 301 369 413 568 744 803 840 848 989 1030 1065 1095 1179 1228 1242 1294 1314 1326 1412 1429 1439 1497 2548 2809 2822 2886 2926 2964 2996", "structure_Å": "C1 0.00 0.00 0.97; H2 1.19 -1.04 1.28; C3 0.14 0.76 2.27; H4 -0.04 1.88 2.18; H5 1.17 0.71 2.69; C6 -0.82 0.29 3.37; H7 -0.77 0.98 4.22; H8 -0.46 -0.69 3.73; C9 -2.27 0.14 2.90; H10 -2.40 -0.79 2.31; H11 -2.97 0.03 3.75; H12 -2.61 1.02 2.33; Si(s) 0.21 -0.02 -0.85; Sc(s) -2.30 -0.10 0.09; Sc(s) 0.00 2.46 0.05; Sc(s) 0.45 -2.54 0.10; Sc(s) 2.75 -0.11 0.06"}}, "run_times": ["a search for a fragment's poses with the learned potential PET-MAD (76 atoms): 491 s on 16 vCPUs (AMD EPYC).", "a search for a step's saddles with the learned potential PET-MAD (76 atoms): 545 s on 16 vCPUs (AMD EPYC).", "rev-vdW-DF2 search for a saddle and its ends in our DFT code, with the learned potential PET-MAD choosing the steps (76 atoms): 588 s on 16 vCPUs (Intel Xeon).", "rev-vdW-DF2 relaxation of a slab in our DFT code (64 atoms): 66 s on 16 vCPUs (Intel Xeon).", "rev-vdW-DF2 single point on a slab in our DFT code, with a search for lower electronic states, 3 runs (64 to 76 atoms): 44 to 457 s each on 16 vCPUs (Intel Xeon).", "r²SCAN+rVV10 single point on a slab in our DFT code, with a search for lower electronic states, 2 runs (64 to 76 atoms): 309 to 402 s each on 16 vCPUs (Intel Xeon).", "optB88-vdW single point on a slab in our DFT code, with a search for lower electronic states, 2 runs (64 to 76 atoms): 46 to 57 s each on 16 vCPUs (AMD EPYC, Intel Xeon).", "RPBE single point on a slab in our DFT code, with a search for lower electronic states, 2 runs (64 to 76 atoms): 38 to 42 s each on 16 vCPUs (AMD EPYC).", "searches for saddles and their ends with a learned potential, and not DFT (76 atoms): 13 s on one shared H100.", "rev-vdW-DF2 force constants of an adsorbate by finite differences in our DFT code, 2 runs (76 atoms): 514 to 826 s each on 16 vCPUs (Intel Xeon)."]}